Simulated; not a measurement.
{"formula": "CdO", "space_group": "Pm-3m", "property": "pair of antisites", "of": {"defect": "Cd and O on each other's sites", "charge": 0}, "method": {"name": "r²SCAN supercell, relaxed in a fixed cell", "program": "dft", "known_error": "It wasn't checked against measurement; in our tests larger cells changed it by up to 0.52 eV, and may change it by more where the two atoms aren't neighbours or leave their sites."}, "structure": {"cell": {"a": 2.889}, "sites": [["Cd", "1a", 0, 0, 0], ["O", "1b", 0.5, 0.5, 0.5]], "relaxed_in": "r²SCAN", "starting_structure": "a calculated one from the Materials Cloud three-dimensional crystals database, as copied in the data set Massive Atomic Diversity"}, "values": {"energy_to_exchange_two_nearby_atoms_eV": null}, "ground_state": {"method": "r²SCAN", "program": "dft", "energy_above_hull_meV_per_atom": 424, "magnetic_order": "none"}, "notes_on_the_results": {"notes": ["Its energy isn't settled. Of the 5 atoms over 4.8 Å away, it moves 5 by more than the 0.5 Å that is allowed. The largest such move is Cd's 0.83 Å, so the supercell may be too small for it, or the crystal unstable. The crystal itself has a lower form, into which the defect lets it relax. With both atoms back on their own sites, the supercell of 64 atoms relaxes to 137 meV per atom under the crystal, or 8.75 eV in all. There O has moved furthest, by 1.04 Å, and to within 0.1 Å the space group is R3m. In a supercell of 64 atoms that repeats every 10.0 Å, the calculation gave 3.46 eV for the exchange of Cd–O (2.50 Å). The swap is set against the supercell relaxed without it, which lies 8.75 eV under the undistorted crystal. A lone swap's energy in this crystal may be very different, so nothing here counts as a value. A learned potential (PET-OMat) finds the crystal itself ready to distort, as DFT does, so DFT started from the undistorted crystal. Other minima weren't looked for, and one may be lower.", "The remaining notes are on the crystal's structure and ground state.", "The crystal lies 424 meV per atom above another structure of this formula, a measured one (COD 9006671) in space group Fm-3m."]}, "run_times": {"this_property": ["The learned potential PET-OMat, relaxations of a supercell with an antisite pair (64 atoms, 1 defect position): 24 s on 16 vCPUs (AMD EPYC).", "r²SCAN relaxation in a fixed cell, 2 runs (64 atoms, 3×3×3 k-mesh): 43 s (9 steps) and 1.8 min (12 steps) on 16 vCPUs.", "r²SCAN single point, 2 runs (2 atoms): 6 s (864 k-points) and 8 s (6,912 k-points) on 4 vCPUs (Intel Xeon).", "r²SCAN single point, 2 runs (64 atoms, 6×6×6 k-mesh): 1.7 to 2.7 min each on 16 vCPUs (Intel Xeon).", "Together these used 2.0 vCPU-hours.", "Its runs, timed or not, include those on the perfect crystal."]}}